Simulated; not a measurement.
{"formula": "K5InO4", "space_group": "Pmmn", "property": "electric field gradients and quadrupole couplings", "method": {"name": "r²SCAN", "program": "dft", "known_error": "In our tests on 74 crystals, 83 quadrupole couplings of various elements lay typically 10% from the measured ones, and within 25% four times in five, though small ones can be far off."}, "notes": ["The gradients are for atoms at rest. Vzz is the tensor's principal value of largest size. A coupling is the size of eQVzz/h, for the isotope's tabulated quadrupole moment Q (Stone, IAEA, INDC(NDS)-0833, 2021). A site's number counts its element's sites in the structure's order.", "Spin–orbit coupling is left out, which can move the gradients at and beside In. In our tests it moved some heavy elements' by next to nothing, and Bi's in Bi₂Se₃ by over half.", "The remaining notes are on the crystal's structure and ground state.", "The gap of an oxide of Zn, Cd, In or tetravalent Sn in r²SCAN is often half the real one."], "caution": "The crystal's structure or ground state is in some doubt; see the notes after the results.", "structure": {"origin_choice": 2, "cell": {"a": 8.092, "b": 8.352, "c": 6.226}, "sites": [["K", "2a", 0.25, 0.25, 0.1678], ["K", "8g", 0.0127, 0.5588, 0.2599], ["In", "2b", 0.25, 0.75, 0.7865], ["O", "4e", 0.25, 0.5362, 0.9657], ["O", "4f", 0.5298, 0.25, 0.3905]], "relaxed_in": "r²SCAN", "starting_structure": "a calculated one from the Alexandria database"}, "values": {"sites": {"K1": {"Vzz_1e21_V_per_m2": -1.49, "asymmetry": 0.79, "isotope": "39K", "quadrupole_coupling_size_MHz": 2.17, "highest_NQR_line_MHz": 1.19}, "K2": {"Vzz_1e21_V_per_m2": 4.05, "asymmetry": 0.52, "isotope": "39K", "quadrupole_coupling_size_MHz": 5.91, "highest_NQR_line_MHz": 3.08}, "In": {"Vzz_1e21_V_per_m2": 4.8, "asymmetry": 0.34, "Vzz_axis": "along c", "isotope": "115In", "quadrupole_coupling_size_MHz": 89.6, "highest_NQR_line_MHz": 14.8}, "O1": {"Vzz_1e21_V_per_m2": 6.97, "asymmetry": 0.31, "isotope": "17O", "quadrupole_coupling_size_MHz": 4.31, "highest_NQR_line_MHz": 1.27}, "O2": {"Vzz_1e21_V_per_m2": 7.31, "asymmetry": 0.1, "isotope": "17O", "quadrupole_coupling_size_MHz": 4.52, "highest_NQR_line_MHz": 1.35}}}, "ground_state": {"method": "r²SCAN", "program": "dft", "energy_above_hull_meV_per_atom": 13, "magnetic_order": "none"}, "notes_on_the_results": {"notes": ["By Löwdin's projections, In's p orbital along the axis of Vzz holds 0.47 electrons, and the two across it 0.47 each on average. These counts move charge from anions to cations, so they compare only between sites with like neighbours, and to about 0.03 electron. In our tests an imbalance of under 0.2 electron followed the gradient poorly.", "The remaining notes are on the crystal's structure and ground state.", "The crystal lies 13 meV per atom above another structure of this formula, one from the Materials Project in space group P-1."]}, "run_times": {"this_property": ["r²SCAN single point with electric field gradients (20 atoms, 96 k-points): 40 s on 4 vCPUs (Intel Xeon).", "r²SCAN single point (20 atoms, 96 k-points): 29 s on 4 vCPUs (Intel Xeon).", "Together these used 4.6 vCPU-minutes."]}}